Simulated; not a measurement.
{"material": "amorphous Si₆₁Y₃₉ oxide", "family": "silicate glasses and oxynitrides", "design": {"base": "Si", "second": "Y", "second_percent": 39, "third": null, "third_percent": 0, "fourth": null, "fourth_percent": 0, "nitrogen": 0}, "nominal_atomic_percent": {"O": 64.35, "Si": 21.75, "Y": 13.9}, "method": "The learned potential PET-MAD-S 1.6 cooled 6 melts of about 101 atoms (starting temperature 3900 to 4200 K) at 86 to 92 K/ps, with its pressure corrected to DFT's, to 45% of their starting temperature, and then to 300 K in a few ps. r²SCAN+rVV10 then relaxed each glass's atoms and volume at 0 K. Springs kept the hot anions from pairing. So fast a quench leaves more disorder than a real glass has, and the composition may really crystallise or unmix. VASP then calculated the cells in r²SCAN+rVV10 at one k-point, without spin. A cell counts as relaxed if no force is over 0.15 eV/Å. A learned potential proposes how the ions follow a strain or a field, and directions in which it slides are pinned. That can leave one cell's modulus a fifth too high. The moduli are Voigt's averages, an upper bound. Neighbours are counted within 1.32 times the cation's usual distance to its three nearest anions, and their means are over the cations. The mean bond length averages each kind of bond's median. The formation energy is from the elements' crystals and molecules, whose runs had their own cutoff and k-meshes, with no correction. The electrons' responses are plain r²SCAN's. The spectrum is of independent electrons on a finer mesh, with the empty bands raised by HSE06's shift. Tauc's line is fitted where α is 30,000 to 200,000 per cm, and no gap is given where it ends well below the cells' lowest transitions. The index is at 633 nm, from ε∞ in a finite field, with that spectrum's dispersion.", "check_against_measurements": {"summary": "Against measurements on dense films and bulk glasses of oxides and oxynitrides, this method's mean error, and its root-mean-square error in a change, were: density 1% low and 5% (45 cases); Young's modulus 18% low and 21% (29 cases); index 1% high and 3% (34 cases); dielectric constant κ 3% low and 37% (76 cases); Tauc gap 13% low and 23% (31 cases, and 1 with no value). Over amorphous materials of all sorts, they were 1% high and 2% for 50 bond lengths, and 1% high and 13% for 53 coordination numbers. No formation energy or thermal conductivity was compared.", "properties": {"density": {"bar": "met", "least_change_taken_as_resolved": "12%"}, "Young's modulus": {"bar": "missed, with an error in a change of 21% (23% among films), against a bar of 11% and 64% for predicting no change", "least_change_taken_as_resolved": "26%"}, "refractive index": {"bar": "missed, with an error in a change of 4.1% among films, against a bar of 3.5% and 19% for predicting no change", "least_change_taken_as_resolved": "7%"}, "dielectric constant κ": {"bar": "missed, with an error in a change of 37% (45% among films), against a bar of 15% and 90% for predicting no change", "least_change_taken_as_resolved": "57%"}, "Tauc gap": {"bar": "missed, with an error in a change of 23%, against a bar of 9% and 39% for predicting no change", "least_change_taken_as_resolved": "26%"}, "mean bond length": {"bar": "missed, with an error in a change of 2.7% among films, against a bar of 2% and 22% for predicting no change", "least_change_taken_as_resolved": "4%"}, "mean coordination number": {"bar": "missed, with an error in a change of 13% (15% among films), against a bar of 10% and 69% for predicting no change", "least_change_taken_as_resolved": "17%"}}}, "density_g_per_cm3": {"mean": 3.539, "standard_error": 0.043, "cells": 6}, "youngs_modulus_gpa": {"mean": 78.317, "standard_error": 4.266, "cells": 6}, "refractive_index": {"mean": 1.687, "standard_error": 0.009, "cells": 4}, "static_dielectric_constant": {"mean": 8.8, "standard_error": 0.322, "cells": 4}, "tauc_gap_ev": {"mean": 6.445, "standard_error": 0.052, "cells": 4}, "mean_coordination": {"mean": 4.935, "standard_error": 0.058, "cells": 6}, "mean_bond_length_angstrom": {"mean": 1.968, "standard_error": 0.008, "cells": 6}, "formation_energy_ev_per_atom": {"mean": -3.313, "standard_error": 0.002, "cells": 6}, "reuss_lower_bound_on_youngs_modulus_gpa": 63.108, "neighbours": {"O": {"Si": {"number": 1.367, "median_distance_angstrom": 1.629}, "Y": {"number": 1.367, "median_distance_angstrom": 2.307}}, "Si": {"O": {"number": 4.038, "median_distance_angstrom": 1.629}}, "Y": {"O": {"number": 6.345, "median_distance_angstrom": 2.307}}}, "spectrum": {"note": "Near and below the gap it includes the defect states that so fast a quench leaves.", "photon_energy_ev": [5.4, 5.9, 6.4, 6.9, 7.4, 7.9, 8.4, 8.9, 9.4], "epsilon_2": [0.0, 0.002, 0.037, 0.145, 0.451, 0.987, 1.607, 2.269, 2.599]}, "notes_on_the_results": {"remarks": ["HSE06's highest filled and lowest empty levels at Γ, which may be a defect's, lie 5.74, 5.94, 6.03, 5.65 eV apart in the cells. It puts the six levels on each side of the gap 1.17 eV further apart, on average, than r²SCAN does.", "Tauc's line is fitted to the cells' mean r²SCAN spectrum of independent electrons, raised by that much, where α is 30,000 to 200,000 cm⁻¹. α first reaches 10,000 cm⁻¹ at 6.50 eV and 100,000 cm⁻¹ at 7.50 eV.", "The cells' own indices are 1.694, 1.677, 1.668, 1.709, and those cells' mean density is 3.503 g/cm³."]}, "run_times": ["melt and quench on the learned potential PET-MAD-S 1.6 (with VASP's single points, to correct its pressure), 6 runs (101 atoms): 5,417 to 7,917 s each on 4 vCPUs (AMD EPYC).", "r²SCAN+rVV10 relaxation in VASP, 6 runs (101 atoms): 277 to 761 s each on 16 vCPUs (AMD EPYC, Intel Xeon).", "r²SCAN response to a field in VASP, 4 runs (101 atoms): 785 to 1,886 s each on 16 vCPUs (AMD EPYC, Intel Xeon).", "r²SCAN+rVV10 force constants in VASP, 4 runs (101 atoms): 428 to 834 s each on 16 vCPUs (AMD EPYC, Intel Xeon).", "r²SCAN+rVV10 elastic constants in VASP, 6 runs (101 atoms): 620 to 1,858 s each on 16 vCPUs (AMD EPYC, Intel Xeon).", "HSE06 levels in VASP, 4 runs (101 atoms): 179 to 309 s each on 16 vCPUs (AMD EPYC, Intel Xeon).", "r²SCAN optical spectrum in VASP, 4 runs (101 atoms): 516 to 831 s each on 16 vCPUs (AMD EPYC, Intel Xeon)."]}